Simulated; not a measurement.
{"property": "nucleation of a metal on a surface: a small cluster, flat against heaped", "metal": "Co", "atoms": 3, "substrate": "bare monoclinic WO₃(001)", "series": ["Co clusters on bare monoclinic WO₃(001), by the number of atoms", "Clusters of 3 atoms on bare monoclinic WO₃(001), by the metal", "Clusters of 3 Co atoms, by the substrate"], "slab": "The slab was cut from the bulk crystal, with 4 layers of octahedra, of which the lowest 2 are held. Half of the outer W keep their upright O. Its back is bare and relaxed. Its cell has 128 atoms. The crystal's relaxed lattice is up to 2.5% from the measured one (Acta Cryst. B 25, 1420), and the slab's W planes lie 3 to 4% further apart than in that relaxed crystal. A metal can give electrons to this oxide's low empty band. Its energies would then depend more on the cell, the k-mesh and any self-trapping, which weren't tested here.", "method": "Plane-wave PAW DFT, with a dipole correction, a 2×2 k-mesh and 0.03 eV of Gaussian smearing, from which the energies are extrapolated to none. r²SCAN+rVV10 (cutoff 570 eV) chose the structures. PBEsol (510 eV) and rev-vdW-DF2 (510 eV) relaxed those again wherever they give a value, with no wider search. All are on r²SCAN+rVV10's lattice. In the DFT code each final energy had a search for lower electronic states with collinear spins, which doesn't try every magnetic order. There is no spin–orbit, zero-point or thermal term, and no vibrations were calculated. The free atom is in each method's lowest state, which needn't be the real atom's.", "search": "The learned potentials PET-MAD-S v1.6.0 and PET-OMat-S v1.0.0 (with D3) and a third one relaxed 454 random, grown and altered starts, some of them as deep as the lone adatom, and any that split or came within 4.3 Å of its periodic image was dropped. r²SCAN+rVV10 at 450 eV on a 1×1 k-mesh shifted off Γ began to relax 27 of their low structures, and went on with 13, of which 4 had the full settings. A potential also chose some of the relaxations' steps, but every structure here ends on DFT's own forces (at most 0.06 eV/Å, or 0.08 in the other relaxed methods).", "definitions": "A cluster is heaped if an atom sits on top of others, or stands over 1.2 Å above one and clearly further from the slab, so an upright one counts. Any other is called flat, and can be tilted, puckered or even three-dimensional. Either may be a saddle. One under which a bond of the slab has parted counts apart, as reacted. Reactions, alloying and defects weren't searched for. But for their difference, the energies are of the lower of flat and heaped, and a positive binding is a gain.", "known_errors": "This method missed our own marks against measurements. In r²SCAN+rVV10, dimers' binding on metals had a median error of 47% (0.09 eV; always guessing the measured median gives 34%), too strong in 6 of 14, with the right sign in 10 of 11 changes over 0.1 eV. Lone atoms' binding, nearly all on metals, had a median error of 26% (0.53 eV; always guessing the measured median gives 15%), too strong in 21 of 26, with the right sign in 48 of 62 changes over 0.1 eV. Whether the flat cluster of six is the lower gave the observed wetting in 50 of 59 pairs, and wrongly said 'wets' in 9 and 'does not wet' in 0, while guessing that metals alone are wetted gets 50. No nitride, silica or passivated face was among these. A search of twice the effort from another seed, on 25 random pairs of this sort, ended over 0.1 eV lower for 8 of 129 structures and as much higher for 1 (by at most 1.2 eV, or 11% of that one's binding against free atoms). It found 6 forms that the first hadn't, and missed 3. With a denser mesh (and a metal one layer thicker) or a wider sheet, the binding per atom of 12 clusters of four against free atoms moved by at most 0.09 eV (2%). Heaped less flat moved by at most 0.11 eV (10% of its mean size), but for one case whose new search missed the lowest heap, by 2.0 eV.", "doubts": ["Some of these results are doubtful; see the notes after them."], "energies_eV": {"heaped less flat, for the whole cluster (positive if flat is lower)": {"r²SCAN+rVV10": 0.62, "PBEsol": 0.62, "rev-vdW-DF2": 0.77}, "binding per atom, against lone adatoms": {"r²SCAN+rVV10": -0.55, "PBEsol": -0.28, "rev-vdW-DF2": -0.06}, "binding of the last atom, against a lone adatom": {"r²SCAN+rVV10": -0.68, "PBEsol": -0.71, "rev-vdW-DF2": -0.17}, "energy per atom over the bulk metal": {"r²SCAN+rVV10": 1.21, "PBEsol": 1.66, "rev-vdW-DF2": 1.52}, "binding per atom, against free atoms": {"r²SCAN+rVV10": 3.68, "PBEsol": 4.17, "rev-vdW-DF2": 3.65}}, "agreement_on_the_sign": {"heaped less flat, for the whole cluster (positive if flat is lower)": "all 3 methods agree", "binding per atom, against lone adatoms": "all 3 methods agree"}, "structures_in_r²SCAN+rVV10": {"surface_cell_ang": [[10.42, 0.0], [-0.04, 10.42]], "flat": {"shape": "planar", "raised_atoms": 0, "distances_between_neighbours_ang": [2.19, 2.39, 2.47], "each_atom's_nearest_in_the_slab_ang": ["O 1.99, O 2.06", "O 1.93", "O 2.07, O 2.09, O 2.22"], "heights_over_the_clean_slab's_highest_atom_but_H_ang": [0.02, 0.3, -0.07], "largest_move_of_a_slab_atom_but_H_ang": 0.73, "bader_charge_e": 1.7, "atoms'_Hirshfeld_moments_muB": [2.3, 2.3, 2.2], "moment_of_the_cell_muB": 7.3, "work_function_eV": 4.81, "binding_within_the_cluster_lifted_off_and_frozen_eV": 4.33, "binding_of_that_frozen_cluster_to_the_slab_eV": 6.72, "distance_to_its_periodic_image_ang": 8.2, "atoms_from_its_middle_ang": ["Co 0.83 -1.05 -0.06", "Co 0.61 1.11 0.21", "Co -1.43 -0.07 -0.15"], "nearest_slab_atoms_ang": ["O 1.92 2.43 -0.30", "O 1.05 -1.32 -2.02", "O 2.27 -2.52 -0.11", "O -1.54 -0.80 -2.09", "O -2.31 1.81 -0.45", "O -2.60 -1.96 -0.14", "W 0.01 0.15 -2.68", "W 2.62 -2.53 -1.83", "O 1.52 1.23 -2.62", "O -1.06 1.67 -2.71", "W -2.67 -2.40 -1.83", "W 2.51 2.74 -1.95"]}, "heaped": {"shape": "planar", "raised_atoms": 2, "distances_between_neighbours_ang": [2.3, 2.3, 2.34], "each_atom's_nearest_in_the_slab_ang": ["O 1.94", "O 1.99, O 2.04, O 2.07, O 2.08", "O 1.96"], "heights_over_the_clean_slab's_highest_atom_but_H_ang": [1.02, -0.94, 1.07], "largest_move_of_a_slab_atom_but_H_ang": 0.37, "bader_charge_e": 1.67, "atoms'_Hirshfeld_moments_muB": [2.3, 2.3, 2.3], "moment_of_the_cell_muB": 7.4, "work_function_eV": 4.77, "binding_within_the_cluster_lifted_off_and_frozen_eV": 4.38, "binding_of_that_frozen_cluster_to_the_slab_eV": 6.04, "distance_to_its_periodic_image_ang": 8.2, "atoms_from_its_middle_ang": ["Co 1.12 -0.30 0.64", "Co 0.03 0.20 -1.32", "Co -1.15 0.10 0.69"], "nearest_slab_atoms_ang": ["O 2.73 -0.11 -0.41", "O -2.78 0.27 -0.38", "O -1.17 1.60 -2.09", "O 1.22 -0.96 -2.51", "O -1.30 -1.09 -2.23", "O 1.36 1.64 -2.07", "W -2.68 0.31 -2.15", "W 2.79 0.24 -2.15", "W 0.00 -2.40 -2.84", "W 0.08 2.88 -2.84"]}}, "lone_adatom": {"binding_against_the_free_atom_eV": {"r²SCAN+rVV10": 4.23, "PBEsol": 4.44, "rev-vdW-DF2": 3.71}, "in_r²SCAN+rVV10": {"each_atom's_nearest_in_the_slab_ang": ["O 2.00, O 2.00, O 2.05, O 2.08, O 2.09"], "heights_over_the_clean_slab's_highest_atom_but_H_ang": [-0.95], "largest_move_of_a_slab_atom_but_H_ang": 0.53, "bader_charge_e": 1.34, "atoms'_Hirshfeld_moments_muB": [2.6], "moment_of_the_cell_muB": 2.6, "work_function_eV": 5.72}}, "free_atom's_unpaired_electrons": {"r²SCAN+rVV10": 3.0, "PBEsol": 3.0, "rev-vdW-DF2": 3.0, "HSE06+D3(BJ)": 3.0}, "bulk_metal_cohesive_energy_eV": {"r²SCAN+rVV10": 4.89, "PBEsol": 5.82, "rev-vdW-DF2": 5.17}, "fcc_Co_over_the_hcp_that_is_the_reference_eV": {"r²SCAN+rVV10": -0.04, "PBEsol": 0.02, "rev-vdW-DF2": 0.02}, "clean_slab_in_r²SCAN+rVV10": {"band_edges_from_the_vacuum_on_a_2x2_mesh_through_Gamma_eV": [-8.25, -6.91]}, "other_runs": "Those of the lone adatom, the clean slab and the other references are in this pair's record of two atoms, and each smaller cluster's in its own.", "notes_on_the_results": {"doubts": ["Under the lone adatom, a slab atom over 4.5 Å away moved by 0.4 Å, so its energy may include a change of the surface itself.", "The lone adatom lies 0.9 Å below the slab's highest atom but H, and so in the surface or a hollow of it.", "An atom of the flat cluster of 2 lies 0.9 Å below the slab's highest atom but H, and so in the surface or a hollow of it.", "An atom of the heaped cluster of 2 lies 2.5 Å below the slab's highest atom but H, and so in the surface or a hollow of it.", "Under the flat cluster, a slab atom over 4.5 Å away moved by 0.4 Å, so its energy may include a change of the surface itself.", "An atom of the heaped cluster lies 0.9 Å below the slab's highest atom but H, and so in the surface or a hollow of it.", "The program questioned the state or energy of the lone adatom in HSE06+D3(BJ) (dispersion_reference_change), the flat cluster of 2 in HSE06+D3(BJ) (dispersion_reference_change, excitonic_instability), the heaped cluster of 2 in HSE06+D3(BJ) (dispersion_reference_change) and the clean slab in HSE06+D3(BJ) (dispersion_reference_change)."]}, "run_times": ["relaxations with a learned potential, and not DFT, 4 runs (131 atoms): 2 to 24 s each on one shared H100.", "search for a cluster's structures on the learned potential PET-MAD-S v1.6.0 (131 atoms): 2,269 s on 8 vCPUs (AMD EPYC).", "search for a cluster's structures on the learned potential PET-OMat-S v1.0.0 (131 atoms): 1,628 s on 8 vCPUs (AMD EPYC).", "r²SCAN+rVV10 points of a first look at a cluster, in the DFT code, 11 runs (131 atoms): 273 to 1,578 s each on 8 vCPUs (AMD EPYC, AMD EPYC 9755, Intel Xeon).", "r²SCAN+rVV10 points of a first look at a cluster (first steps chosen on PET-MAD-S v1.6.0, corrected to them), in the DFT code, 10 runs (131 atoms): 356 to 890 s each on 8 vCPUs (AMD EPYC, AMD EPYC 9755, Intel Xeon).", "r²SCAN+rVV10 points of a first look at a cluster (first steps chosen on PET-OMat-S v1.0.0, corrected to them), in the DFT code, 6 runs (131 atoms): 411 to 848 s each on 8 vCPUs (AMD EPYC, AMD EPYC 9755, Intel Xeon).", "r²SCAN+rVV10 points that relax a cluster, in the DFT code, 5 runs (131 atoms): 941 to 2,616 s each on 8 vCPUs (Intel Xeon).", "r²SCAN+rVV10 points that relax a cluster (first steps chosen on PET-OMat-S v1.0.0, corrected to them), in the DFT code, 3 runs (131 atoms): 1,556 to 3,901 s each on 8 vCPUs (AMD EPYC, Intel Xeon).", "r²SCAN+rVV10 points that relax a cluster (first steps chosen on PET-MAD-S v1.6.0, corrected to them), in the DFT code, 5 runs (131 atoms): 1,123 to 2,830 s each on 8 vCPUs (AMD EPYC, Intel Xeon).", "r²SCAN+rVV10 points that relax a cluster, with the search for lower states, in the DFT code, 5 runs (131 atoms): 2,524 to 11,288 s each on 16 vCPUs (AMD EPYC, Intel Xeon).", "search for a cluster's structures at the lone adatom's depth, on the learned potential PET-MAD-S v1.6.0 (131 atoms): 416 s on 16 vCPUs (AMD EPYC).", "search for a cluster's structures at the lone adatom's depth, on the learned potential PET-OMat-S v1.0.0 (131 atoms): 235 s on 16 vCPUs (AMD EPYC).", "PBEsol points that relax a cluster, with the search for lower states, in the DFT code, 2 runs (131 atoms): 1,012 to 1,443 s each on 16 vCPUs (AMD EPYC).", "rev-vdW-DF2 points that relax a cluster, with the search for lower states, in the DFT code, 2 runs (131 atoms): 1,665 to 2,213 s each on 16 vCPUs (Intel Xeon).", "r²SCAN+rVV10 single points of a cluster lifted off its slab, with the search for lower states, in the DFT code, 2 runs (3 atoms): 1,296 to 1,469 s each on 8 vCPUs (Intel Xeon)."]}